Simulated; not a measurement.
{"formula": "BaPd2Sn3", "space_group": "C2/m", "property": "Mössbauer parameters", "of": {"nucleus": "119Sn"}, "method": {"name": "r²SCAN", "program": "dft", "known_error": "In our tests its isomer shifts missed 27 measured ones by 0.12 mm/s on average, and its splittings were typically a quarter off, and too large for tin(II)."}, "notes": ["The parameters are for atoms at rest. Velocities are for the γ ray of 23.87 keV. The splitting has the sign of eQVzz, for the excited level's tabulated quadrupole moment Q of −132 mb (Stone, IAEA, INDC(NDS)-0833, 2021). A site's number counts its element's sites in the structure's order.", "The isomer shift is against CaSnO₃ or SnO₂, from the density at the nucleus by a straight line that is fitted to the measured shifts of 27 sites. How well it ranks similar crystals hasn't been tested.", "Spin–orbit coupling is left out, which can move the gradients at and beside Sn. In our tests it moved some heavy elements' by next to nothing, and Bi's in Bi₂Se₃ by over half."], "structure": {"cell": {"a": 17.982, "b": 4.629, "c": 11.132, "beta": 107.69}, "sites": [["Ba", "2a", 0, 0, 0], ["Ba", "4i", 0.1564, 0, 0.7041], ["Pd", "4i", 0.1961, 0, 0.1125], ["Pd", "4i", 0.3567, 0, 0.5575], ["Pd", "4i", 0.4853, 0, 0.2309], ["Sn", "2d", 0, 0.5, 0.5], ["Sn", "4i", 0.0448, 0, 0.352], ["Sn", "4i", 0.2171, 0, 0.3767], ["Sn", "4i", 0.3333, 0, 0.0482], ["Sn", "4i", 0.3699, 0, 0.809]], "relaxed_in": "r²SCAN", "starting_structure": "a calculated one from the Alexandria database"}, "values": {"sites": {"Sn1": {"isomer_shift_mm_per_s": 2.07, "quadrupole_splitting_mm_per_s": 1.18, "Vzz_1e21_V_per_m2": -13.9, "asymmetry": 0.39, "Vzz_axis": "at 46° to its shortest bond (to Pd)"}, "Sn2": {"isomer_shift_mm_per_s": 2.18, "quadrupole_splitting_mm_per_s": -1.03, "Vzz_1e21_V_per_m2": 11.7, "asymmetry": 0.63, "Vzz_axis": "at 82° to its shortest bond (to Pd)"}, "Sn3": {"isomer_shift_mm_per_s": 2.1, "quadrupole_splitting_mm_per_s": 0.78, "Vzz_1e21_V_per_m2": -8.83, "asymmetry": 0.61, "Vzz_axis": "at 34° to its shortest bond (to Pd)"}, "Sn4": {"isomer_shift_mm_per_s": 2.09, "quadrupole_splitting_mm_per_s": -0.24, "Vzz_1e21_V_per_m2": 2.88, "asymmetry": 0.33, "Vzz_axis": "along c"}, "Sn5": {"isomer_shift_mm_per_s": 2.0, "quadrupole_splitting_mm_per_s": 0.67, "Vzz_1e21_V_per_m2": -7.81, "asymmetry": 0.41, "Vzz_axis": "at 88° to its shortest bond (to Pd)"}}, "mean_isomer_shift_mm_per_s": 2.09}, "ground_state": {"method": "r²SCAN", "program": "dft", "energy_above_hull_meV_per_atom": 67, "magnetic_order": "none"}, "notes_on_the_results": {"notes": ["By Löwdin's projections, Sn1's valence shell holds 1.41 s and 2.69 p electrons, of which the p orbital along the axis of Vzz holds 1.04 electrons, and the two across it 0.82 each on average; Sn2's valence shell holds 1.44 s and 2.57 p electrons, of which the p orbital along the axis of Vzz holds 0.76 electrons, and the two across it 0.91 each on average; Sn3's valence shell holds 1.43 s and 2.60 p electrons, of which the p orbital along the axis of Vzz holds 0.92 electrons, and the two across it 0.84 each on average. These counts move charge from anions to cations, so they compare only between sites with like neighbours, and to about 0.03 electron. In our tests such counts followed large changes of a gradient, but not always those of about 10%. In a few test crystals an s electron was worth about +3.6 mm/s of shift, and a p electron −0.4."]}, "run_times": {"this_property": ["r²SCAN single point with electric field gradients, 2 runs (18 atoms): 64 s (240 k-points) and 70 s (480 k-points) on 16 vCPUs (Intel Xeon).", "r²SCAN single point (18 atoms, 240 k-points): 82 s on 16 vCPUs (Intel Xeon).", "Together these used 58 vCPU-minutes."]}}